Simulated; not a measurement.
{"formula": "LiMgAlH6", "space_group": "P321", "property": "lattice thermal conductivity", "of": {"temperature_K": 300}, "method": {"name": "the phonons' Boltzmann equation with three-phonon, four-phonon and isotope scattering, and wave-like tunnelling between branches, on forces from r²SCAN", "program": "The DFT code, phono3py 4.13 and FourPhonon 1.3, with our own scripts for the force constants", "known_error": "In our test of r²SCAN near 300 K on 44 crystals that are bonded in three dimensions, it lay typically 13% above single crystals' measured values and 50% above polycrystals', and one in ten was off by a factor of 2. None of those was a metal or a magnet, or held hydrogen."}, "notes": ["The conductivity is a mean over directions, for the perfect lattice as it is at 0 K, whether or not that survives to this temperature.", "The force constants were fitted to the forces in 52 randomly displaced supercells, with Born charges found by perturbation theory with r²SCAN.", "The strongest bonds set the cubic forces' share, which says little of a loosely held atom.", "The carriers' medians are weighted by the heat that each mode carries, and that of the free path needn't be the product of the other two. These medians follow whichever modes still carry the heat, so more scattering can raise them.", "Branches are counted from the lowest at each wavevector.", "The phonons' mesh has 225 wavevectors, and a listed mode's share of the heat is that of all its equivalent wavevectors together. The modes nearest Γ also stand for the longer waves that the mesh misses, so their shares, and those of the lowest frequencies, depend on the mesh.", "Tunnelling between branches is in the conductivity, and is left out of the shares of the heat and of the medians.", "The crystal is taken as perfectly ordered, and any mixing of its elements on one kind of site, as in a solid solution, would usually lower the conductivity, and greatly if their masses differ widely.", "Hydrogen's zero-point motion is large, and its effect on the force constants is left out. In our test, r²SCAN gave LiH 1.5 times its measured conductivity, and NaH 3 times a pressed pellet's.", "An element's sites are numbered in the order in which the structure lists them.", "Wavevectors q are in the reciprocal axes of the conventional cell.", "The remaining notes are on the crystal's structure and ground state.", "The gap in r²SCAN is typically 20 to 30% too narrow, by our tests."], "values": {"conductivity_W_per_m_K": 11, "conductivity_by_axis_W_per_m_K": {"a": 10, "b": 10, "c": 12}, "isotopically_pure_conductivity_W_per_m_K": 11, "conductivity_in_100_nm_grains_W_per_m_K": 6.3, "conductivity_by_axis_within_one_100_nm_grain_W_per_m_K": {"a": 5.9, "b": 5.9, "c": 7.2}, "frequency_below_which_heat_is_carried_in_100_nm_grains_cm-1": {"50%": 105, "90%": 203}, "percent_of_heat_by_the_lowest_three_branches_in_100_nm_grains": 73, "lattice_thermal_diffusivity_mm2_per_s": 5.3, "isochoric_heat_capacity_MJ_per_m3_K": 2.03, "heat_carriers": {"median_free_path_nm": 55, "median_speed_km_per_s": 4.5, "median_lifetime_ps": 11, "percent_of_heat_capacity_that_carries_half_the_heat": 0.85}, "frequency_below_which_heat_is_carried_cm-1": {"50%": 92, "90%": 163}, "percent_of_heat_by_frequency_cm-1": {"0 to 50": 6, "50 to 75": 25, "75 to 100": 24, "100 to 125": 18, "125 to 150": 12, "150 to 175": 6, "175 to 200": 2, "200 to 225": 1, "over 225": 5}, "percent_of_heat_by_branch": {"1": 25, "2": 24, "3": 34, "4": 3, "5": 2, "6": 4, "7 to 81": 9}, "modes_that_carry_the_most_heat": [{"branch": 3, "at": "q = (1/5, 0, 0)", "equivalent_wavevectors": 6, "frequency_cm-1": 82, "speed_km_per_s": 8.0, "lifetime_ps": 19, "percent_of_heat": 10.0}, {"branch": 3, "at": "q = (0, 0, 1/9)", "equivalent_wavevectors": 2, "frequency_cm-1": 65, "speed_km_per_s": 7.4, "lifetime_ps": 46, "percent_of_heat": 6.5}, {"branch": 2, "at": "q = (1/5, 0, 0)", "equivalent_wavevectors": 6, "frequency_cm-1": 50, "speed_km_per_s": 5.0, "lifetime_ps": 29, "percent_of_heat": 6.0}, {"branch": 3, "at": "q = (1/5, 0, 1/9)", "equivalent_wavevectors": 6, "frequency_cm-1": 105, "speed_km_per_s": 7.5, "lifetime_ps": 13, "percent_of_heat": 5.1}, {"branch": 1, "at": "q = (0, 1/5, 1/9)", "equivalent_wavevectors": 6, "frequency_cm-1": 61, "speed_km_per_s": 4.4, "lifetime_ps": 32, "percent_of_heat": 4.3}, {"branch": 1, "at": "q = (1/5, 0, 0)", "equivalent_wavevectors": 6, "frequency_cm-1": 48, "speed_km_per_s": 4.9, "lifetime_ps": 17, "percent_of_heat": 3.4}, {"branch": 1, "at": "q = (1/5, 0, 1/9)", "equivalent_wavevectors": 6, "frequency_cm-1": 60, "speed_km_per_s": 4.4, "lifetime_ps": 26, "percent_of_heat": 3.4}, {"branch": 3, "at": "q = (0, 1/5, 1/9)", "equivalent_wavevectors": 6, "frequency_cm-1": 102, "speed_km_per_s": 7.2, "lifetime_ps": 9.3, "percent_of_heat": 3.3}], "heat_capacity_weighted_anharmonic_linewidth_percent_of_frequency": 1.4, "cubic_forces_at_classical_thermal_displacements_percent_of_harmonic": 20, "four_phonon_percent_of_heat_carrying_phonons_scattering": 4, "tunnelling_percent_of_conductivity": 3}, "structure": {"cell": {"a": 7.949, "c": 4.348}, "sites": [["Li", "3e", 0.2955, 0, 0], ["Mg", "3f", 0.6374, 0, 0.5], ["Al", "1b", 0, 0, 0.5], ["Al", "2d", "1/3", "2/3", 0.0034], ["H", "6g", 0.0941, 0.8852, 0.2812], ["H", "6g", 0.127, 0.5461, 0.2294], ["H", "6g", 0.2222, 0.7625, 0.7789]], "relaxed_in": "r²SCAN", "starting_structure": "a calculated one from the Materials Project"}, "ground_state": {"method": "r²SCAN", "program": "dft", "energy_above_hull_meV_per_atom": 0, "magnetic_order": "none"}, "notes_on_the_results": {"notes": ["The conductivity would be 5% higher without four-phonon scattering, and unchanged in the relaxation-time approximation.", "Our own correction for the longest sound waves, which phono3py's mesh samples poorly, gives 19% of the conductivity.", "The grains' walls are taken to scatter every phonon. The conductivity in grains includes 0.37 W/(m K) of tunnelling, which was calculated again with the walls' scattering added to the modes' widths. The values by axis within one grain include tunnelling.", "Tunnelling isn't calculated again for the mean values without four-phonon scattering and with one isotope of each element, but is held at 0.36 W/(m K).", "By the fitted force constants, the lowest optical mode at Γ is 163 cm⁻¹, moving the atoms mostly along c, with 78% of its kinetic energy on Al (61% on Al1 and 17% on Al2); and the lowest mode of the waves that double the cell, at M, is 109 cm⁻¹, with 46% of its kinetic energy on Mg and 38% on Al (31% on Al2). A mode can be low because its atoms are heavy, so these shares needn't show which atom is held most loosely.", "A separate calculation of its harmonic spectrum, by frozen waves, found no imaginary mode at its own wavevectors."]}, "run_times": {"this_property": ["Drawing of randomly displaced supercells: 3 s on 4 vCPUs (AMD EPYC).", "r²SCAN single point, 56 runs: from 5 s (81 atoms, 2×2×2 k-mesh) to 14 s (135 atoms, 2×2×2 k-mesh) on 16 vCPUs (AMD EPYC), summing to 8.0 min.", "r²SCAN DFPT permittivity and Born charges with their ground state (27 atoms, 36 k-points, further k-points of its own for the field's response): 13 s on 16 vCPUs (AMD EPYC).", "phono3py and FourPhonon, phonon Boltzmann transport with three-phonon scattering and randomly sampled four-phonon processes, after a fit of force constants to given forces (27 atoms, 225 three-phonon q-points): 5.6 min on 16 vCPUs (AMD EPYC).", "Together these used 3.7 vCPU-hours."]}}